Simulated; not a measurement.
{"formula": "Y5CuS4", "space_group": "C2/m", "property": "band gap", "method": {"name": "HSE06, without phonons or spin–orbit coupling", "program": "dft", "known_error": "In our tests HSE06 closed several narrow gaps, of up to 0.3 eV, and an optical one of 0.75 eV. A zero can also be false where the real crystal has a lower symmetry."}, "notes": ["The calculation keeps the crystal's symmetry, so it could miss a gap that needs orbitals or charges to order, or atoms to pair."], "values": {"band_gap_eV": 0.0}, "structure": {"cell": {"a": 13.198, "b": 3.886, "c": 9.735, "beta": 119.97}, "sites": [["Y", "2a", 0, 0, 0], ["Y", "4i", 0.1957, 0, 0.7947], ["Y", "4i", 0.4001, 0, 0.5996], ["Cu", "2c", 0, 0, 0.5], ["S", "4i", 0.1979, 0, 0.2965], ["S", "4i", 0.3971, 0, 0.092]], "relaxed_in": "r²SCAN", "starting_structure": "a calculated one from the Alexandria database"}, "ground_state": {"method": "r²SCAN", "program": "dft", "energy_above_hull_meV_per_atom": 18, "band_gap_eV": 0.0, "magnetic_order": "none"}, "run_times": {"this_property": ["HSE06 single point with band energies (10 atoms, 81 k-points, bands at 14 k-points): 24 s on 16 vCPUs (AMD EPYC).", "HSE06 single point (10 atoms, 81 k-points): 20 s on 16 vCPUs (AMD EPYC).", "Together these used 12 vCPU-minutes."]}}